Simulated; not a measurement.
{"formula": "Fe3Sb2O4Br4", "space_group": "Cmce", "property": "electronic permittivity and Born charges", "method": {"name": "HSE06 perturbation theory, with the ions held, on the structure from r²SCAN+U+rVV10 (U = 2.5 eV on Fe), in its magnetic order and averaged over that order's domains", "program": "dft", "known_error": "In our tests of HSE06 on 15 magnetic insulators, beside four in which it gave no value or didn't finish, the electronic permittivity was typically 6% from the measured one, and no crystal's mean error was much over 10%, except in two compounds of Eu, whose values were 20 and 51% too high, but no tested crystal was made of layers or chains."}, "notes": ["The indices and the reflectance, at normal incidence, hold well below the gap and above the vibrations, and the polarisability is by Clausius and Mossotti's relation. A single permittivity is a mean over directions, and the single index and the reflectance follow from the mean electronic permittivity. The principal indices are listed lowest first, and the birefringence is their spread.", "Tensors have x along a and y in the plane of a and b, and a Born tensor is that of the atom at its site's listed position, with a row for each direction of the field. An element's sites are numbered in the structure's order.", "The structure's stability wasn't tested in HSE06.", "The values leave out spin–orbit coupling.", "The remaining notes are on the crystal's structure and ground state.", "In our tests on oxides, the gap in r²SCAN with a U missed measured ones by 0.5 eV on average, and was about as often too wide as too narrow.", "r²SCAN+U+rVV10 can choose the wrong magnetic order, or give one to a crystal that really has none."], "values": {"electronic_permittivity": 4.04, "refractive_index": 2.01, "principal_refractive_indices": [1.932, 2.0, 2.096], "birefringence": 0.164, "reflectance_below_the_gap": 0.113, "electronic_polarisability_Å3_per_formula_unit": 33.9, "electronic_permittivity_tensor": [[4.39, 0, 0], [0, 3.73, 0], [0, 0, 4.0]], "born_charges_e": [{"site": "Fe1", "mean": 2.36, "tensor": [[3.08, 0, 0], [0, 1.61, -0.01], [0, -0.11, 2.38]]}, {"site": "Fe2", "mean": 2.41, "tensor": [[2.91, 0, 0.02], [0, 1.63, 0], [-0.3, 0, 2.67]]}, {"site": "Sb", "mean": 3.53, "tensor": [[3.64, 0, 0], [0, 3.44, -0.23], [0, -0.65, 3.5]]}, {"site": "O1", "mean": -2.2, "tensor": [[-2.83, 0, 0], [0, -2.18, -0.62], [0, -1.43, -1.59]]}, {"site": "O2", "mean": -2.27, "tensor": [[-2.23, 0, 0], [0, -1.28, -0.69], [0, -1.09, -3.29]]}, {"site": "Br1", "mean": -1.17, "tensor": [[-0.98, 0, 0], [0, -1.27, -0.27], [0, -0.27, -1.27]]}, {"site": "Br2", "mean": -1.47, "tensor": [[-2.06, 0, 0], [0, -1.15, 0.11], [0, 0.22, -1.21]]}]}, "structure": {"cell": {"a": 6.302, "b": 12.322, "c": 14.526}, "sites": [["Fe", "4a", 0, 0, 0], ["Fe", "8e", 0.25, 0.012, 0.25], ["Sb", "8f", 0, 0.1144, 0.4458], ["O", "8d", 0.3052, 0, 0], ["O", "8f", 0, 0.0417, 0.3262], ["Br", "8f", 0, 0.1255, 0.8395], ["Br", "8f", 0, 0.1669, 0.122]], "relaxed_in": "r²SCAN+U+rVV10 (U = 2.5 eV on Fe)", "starting_structure": "a measured one from the Crystallography Open Database"}, "ground_state": {"method": "r²SCAN+U+rVV10", "program": "dft", "energy_above_hull_meV_per_atom": 0, "magnetic_order": "antiferromagnetic"}, "notes_on_the_results": {"notes": ["Light that passes straight through the layers has indices of 2.000 and 2.096, which differ by 0.096."]}, "run_times": {"this_property": ["HSE06 single point (26 atoms, 12 k-points, spin-polarised): 14 min on 16 vCPUs (AMD EPYC).", "HSE06 DFPT permittivity and Born charges with their ground state (26 atoms, 12 k-points, further k-points of its own for the field's response, spin-polarised): 17 min on 32 vCPUs (AMD EPYC).", "Together these used 13 vCPU-hours."]}}